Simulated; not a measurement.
{"formula": "AuPClF3", "space_group": "Pnma", "property": "lattice thermal conductivity", "of": {"temperature_K": 300}, "method": {"name": "the phonons' Boltzmann equation with three-phonon, four-phonon and isotope scattering, and wave-like tunnelling between branches, on forces from r²SCAN+rVV10", "program": "The DFT code, phono3py 4.13 and FourPhonon 1.3, with our own scripts for the force constants", "known_error": "In our tests near 300 K, some in PBEsol, crystals that were too anharmonic for this method or had imaginary modes came out at 0.3 to 4 times the measured value."}, "notes": ["An element's sites are numbered in the order in which the structure lists them.", "Wavevectors q are in the reciprocal axes of the conventional cell.", "The values leave out spin–orbit coupling.", "The remaining notes are on the crystal's structure and ground state.", "In a crystal of molecules, the gap in r²SCAN+rVV10 was typically 35 to 45% narrower than by G₀W₀ in our tests.", "With spin–orbit coupling a gap in r²SCAN+rVV10 is usually too narrow, so it needn't be nearer the real one than the gap without."], "caution": "Some of these results are doubtful; see the notes after them.", "structure": {"cell": {"a": 17.828, "b": 5.348, "c": 4.513}, "sites": [["Au", "4c", 0.0314, 0.25, 0.1442], ["P", "4c", 0.1475, 0.25, -0.0056], ["Cl", "4c", 0.4172, 0.25, 0.1179], ["F", "4c", 0.1703, 0.25, 0.6653], ["F", "8d", 0.1959, 0.0299, 0.105]], "relaxed_in": "r²SCAN+rVV10", "starting_structure": "a measured one from the Crystallography Open Database"}, "values": {"conductivity_W_per_m_K": null}, "ground_state": {"method": "r²SCAN+rVV10", "program": "dft", "energy_above_hull_meV_per_atom": 0, "magnetic_order": "none"}, "notes_on_the_results": {"notes": ["The conductivity isn't settled, since the calculation gives its phonons a mean width of 12.7% of their frequencies, which is too wide for the method, whose limit is 8%. That width may be the method's error, since the crystal has stiff bonds, with phonons up to 941 cm⁻¹, and where such bonds swing, as in a molecular ion, this method can overstate four-phonon scattering. Without four-phonon scattering, whose calculated rates are unsure once they are so high, the mean width would be 4.3%. The fitted force constants give no imaginary phonon.", "Much of the heat would pass by tunnelling between modes, which this method overestimates in a crystal of weakly bound layers, chains or molecules. The solution itself came to 0.37 W/(m K), as a mean over directions. That and the figures below may be far off, and count as no values. In our tests, crystals that were too anharmonic mostly came out at 0.4 to 0.9 times their measured conductivities, but CuI at 4 times. The force constants were fitted to the forces in 58 randomly displaced supercells, with Born charges found by perturbation theory with r²SCAN.", "By direction, the solution came to 0.34 W/(m K) along a, 0.40 along b and 0.35 along c. The lowest isn't settled, since much of it is tunnelling between modes, which this method overestimates across weakly bound layers or chains. The middle principal value, 0.35, may be too high, since 45% of it is tunnelling between modes, which this method overestimates across weakly bound chains or molecules.", "The heat capacity is 1.84 MJ/(m³ K). In displacements as large as classical thermal motion's, the cubic forces are 16% of the harmonic ones. The strongest bonds set that figure, which says little of a loosely held atom. Over all the modes, most of which carry little heat, the phonons' widths are on average 12.7% of their frequencies, and would be 4.3% without four-phonon scattering. Four-phonon collisions make 41% of the scattering of those that carry the heat.", "Half of the heat is carried by phonons below 26 cm⁻¹, and nine tenths below 522, in a spectrum that reaches 941 and whose widest gap runs from 541 to 886. Half is carried by free paths of over 3.3 nm, in modes that hold 1.2% of the heat capacity. Half is carried by phonons that are faster than 1.0 km/s, and half by those that live longer than 3.1 ps. These medians follow whichever modes still carry the heat, so more scattering can raise them.", "By frequency, in steps of 100 cm⁻¹ from zero, the shares of the heat are 80, 4, 2, 1, 0 and 12%, with 1% above 600. By branch, counted from the lowest at each wavevector, the first 6 carry 16, 15, 12, 11, 10 and 4%, and the other 66 together 32%.", "These are the 8 modes with the largest shares of the heat on this mesh of 243 wavevectors, each with its number of equivalent wavevectors, its frequency, speed and lifetime, and their joint share: branch 3 at q = (0, 1/9, 0), ×2, 14 cm⁻¹, 2.0 km/s, 10 ps, 3.2%; branch 2 at q = (1/3, 0, 1/9), ×4, 13 cm⁻¹, 1.4 km/s, 8.6 ps, 2.6%; branch 4 at q = (1/3, 0, 0), ×2, 15 cm⁻¹, 2.2 km/s, 6.9 ps, 2.5%; branch 57 at q = (1/3, 1/9, 0), ×4, 527 cm⁻¹, 2.6 km/s, 5.5 ps, 2.3%; branch 5 at q = (1/3, 1/9, 1/9), ×8, 26 cm⁻¹, 1.7 km/s, 2.6 ps, 2.0%; branch 1 at q = (0, 1/9, 0), ×2, 8 cm⁻¹, 1.2 km/s, 15 ps, 1.9%; branch 5 at q = (1/3, 0, 1/9), ×4, 22 cm⁻¹, 1.7 km/s, 3.9 ps, 1.9%; branch 4 at q = (0, 1/9, 1/9), ×4, 23 cm⁻¹, 1.8 km/s, 3.8 ps, 1.8%. The modes nearest Γ also stand for the longer waves that the mesh misses, so their shares, and those of the lowest frequencies, depend on the mesh. The four-phonon rates are sampled at random, so the lifetime and share of a mode that is scattered mostly that way can be far off.", "It would be 65% higher without four-phonon scattering, the same with one isotope of each element, and the same by relaxation times, which treat every collision as resisting the flow. Tunnelling between modes gives 52% of it, or 0.19 W/(m K), which is left out of the shares of the heat above. Our own correction for the longest sound waves, which phono3py's mesh samples poorly, gives 6% of the conductivity. In grains of 100 nm, whose walls scatter every phonon, it is 0.36 W/(m K), or 97% as much. That includes 0.19 W/(m K) of tunnelling, which was calculated again with the walls' scattering added to the modes' widths. Of the heat in those grains, tunnelling aside, half is carried below 26 cm⁻¹ and nine tenths below 522, and the lowest three branches carry 42%. Tunnelling isn't calculated again for the mean values without four-phonon scattering and with one isotope of each element, but is held at 0.19 W/(m K).", "By the fitted force constants, the lowest optical mode at Γ is 17 cm⁻¹, moving the atoms mostly along c, with 67% of its kinetic energy on Au, 14% on Cl and 12% on F; and the lowest mode of the waves that double the cell, at q = (1/2, 0, 0), is 9 cm⁻¹, moving the atoms mostly along c, with 62% of its kinetic energy on Au, 17% on F (11% on F2) and 12% on Cl. Under 40 cm⁻¹ the fit can be off by tens of cm⁻¹, and can hide a weak instability. A mode can be low because its atoms are heavy, so these shares needn't show which atom is held most loosely.", "At 300 K its phonons are strongly damped. Heat then also shifts their frequencies, which is left out, and can change the value by a third or more. The widths and the four-phonon share may be too high, and the conductivity too low, since the crystal has stiff bonds, with phonons up to 941 cm⁻¹, and where such bonds swing, as in a molecular ion, this method can overstate four-phonon scattering.", "A separate calculation of its harmonic spectrum, by frozen waves, found no imaginary mode at its own wavevectors.", "The remaining notes are on the crystal's structure and ground state.", "Its volume ends 7% smaller than in the measured structure from which it began. The calculation leaves out thermal and zero-point expansion."]}, "run_times": {"this_property": ["Drawing of randomly displaced supercells: 2 s on 4 vCPUs (AMD EPYC).", "r²SCAN+rVV10 single point, 62 runs: from 8 s (72 atoms, 4 k-points) to 39 s (120 atoms, 4 k-points) on 16 vCPUs (Intel Xeon), summing to 23 min.", "r²SCAN DFPT permittivity and Born charges with their ground state (24 atoms, 24 k-points, further k-points of its own for the field's response): 40 s on 16 vCPUs (Intel Xeon).", "phono3py and FourPhonon, phonon Boltzmann transport with three-phonon scattering and randomly sampled four-phonon processes, after a fit of force constants to given forces (24 atoms, 243 three-phonon q-points): 6.2 min on 16 vCPUs (AMD EPYC).", "Together these used 7.9 vCPU-hours."]}}